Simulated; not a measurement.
{"formula": "Pt2AgIn", "space_group": "Cmmm", "property": "optical response and colour of a metal", "method": {"name": "r²SCAN", "program": "dft", "known_error": "In our tests on 21 metals, its reflectance near 633 nm missed the measured one by 4 percentage points in the median, but by 19 to 28 in copper, TiN and AuAl₂, and in an earlier test by 38 in VN."}, "notes": ["The spectrum is that of independent particles, without local fields or spin–orbit coupling. The free electrons' damping isn't calculated, but taken as 0.1 eV. The transitions between bands are smeared by 0.1 eV, and their lifetimes, which would smooth peaks and dips, are left out.", "A reflectance is a flat surface's at normal incidence, and the colour is that of its mirror reflection in daylight. They and ε are means over polarisations. The film is free-standing and has that mean ε, and the sunlight is AM1.5G. The sphere is far smaller than the wavelength, and a value for a range is a mean over photon energy.", "r²SCAN puts the filled d bands of Ag too high, so any transitions from them begin too low, in a true metal by some tenths of an eV.", "The lowest plasmon is taken as the first energy at which ε₁ rises through zero with an ε₂ under 2, or under 5 if that zero is sharp."], "values": {"unscreened_plasma_energy_of_free_electrons_eV": 6.13, "least_unscreened_plasma_energy_over_polarisations_eV": 4.76, "polarisation_of_plasmon_and_onset": "along b", "lowest_plasmon_eV": null, "interband_onset_eV": null, "reflectance_percent": {"450 nm": 51, "550 nm": 56, "633 nm": 60, "650 nm": 60}, "permittivity_at_633_nm": {"ε1": -5.8, "ε2": 20}, "interband_ε2": {"0.5 eV": 15, "0.75 eV": 14, "1 eV": 17, "1.25 eV": 23, "1.5 eV": 25, "2 eV": 18, "3 eV": 12, "5 eV": 6.5}, "plasmonic_quality_−ε1/ε2_at_633_nm": 0.3, "colour_CIELAB": {"L*": 80, "a*": 1, "b*": 5, "C*": 5}, "sunlight_absorbed_by_an_opaque_piece_percent": 38, "daylight_through_a_10_nm_film_percent": 26, "width_of_hyperbolic_range_eV": 0.0, "absorption_of_a_small_sphere_in_water_um2_per_um3": {"400 to 700 nm": 18, "700 to 1350 nm": 5.2}, "mean_interband_ε2_from_800_to_2500_nm": 19}, "structure": {"cell": {"a": 5.836, "b": 7.685, "c": 2.988}, "sites": [["Pt", "4e", 0.25, 0.25, 0], ["Ag", "2c", 0.5, 0, 0.5], ["In", "2d", 0, 0, 0.5]], "relaxed_in": "r²SCAN", "starting_structure": "a calculated one from the Alexandria database"}, "ground_state": {"method": "r²SCAN", "program": "dft", "energy_above_hull_meV_per_atom": 65, "magnetic_order": "none"}, "notes_on_the_results": {"notes": ["The free electrons' plasma energy is 6.13 eV (4.8 along a, 7.5 along b and 5.8 along c). The plasmon is given for light polarised along b, where the crystal conducts best. That polarisation's ε₁ first rises through zero at 4.29 eV, but with an ε₂ of 6.5 that is too damped to count as a plasmon. That polarisation has no plasmon up to 24 eV.", "Up to 8 eV, the mean ε₂ of the transitions between bands has a local peak of 26 at 1.6 eV. For light polarised along b, the ε₂ of the transitions between bands is already over 1 at 0.3 eV, the lowest energy that is looked at, so no onset is given.", "At 633 nm, by axis, ε is −10 + 23i along a, −6.9 + 17i along b and −0.59 + 19i along c. Depending on the polarisation, it reflects 65% along a, 60% along b and 53% along c, a contrast of 12 points.", "The absorption of a small sphere of it in water has no strong, clear peak between 0.5 and 5 eV, but rises to 67 μm² per μm³ by 5 eV. The sphere's plasmon needs ε₁ near −3.5 and a small ε₂.", "From 0.77 eV to 1.62 eV, ε₁ is negative for one polarisation and positive for another, and that is the widest of several such stretches. But to count as hyperbolic it has to be larger in size than ε₂ in both, and no such range is 0.05 eV wide. Within that stretch it comes nearest at 1.04 eV, where ε is 16 + 27i along a, −37 + 19i along b and −7.5 + 18i along c.", "The remaining notes are on the crystal's structure and ground state.", "Another structure of this formula, one built by analogy with a form of Pt₂CuIn, in space group P4/mmm, lies 42 meV per atom below the crystal."]}, "run_times": {"this_property": ["r²SCAN single point with independent-particle optics (4 atoms, 864 k-points, 216-point k-mesh for the optics, 66 bands, k·p interpolation between the k-points): 76 s on 4 vCPUs (Intel Xeon)."]}}